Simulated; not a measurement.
{"formula": "Ca2FeGaO5", "space_group": "Pnma", "property": "phonon spectrum", "method": {"name": "harmonic phonons by finite displacements in r²SCAN+U", "program": "The DFT code for the forces and phonopy 4.13 for the interpolation, with our own scripts for the force constants and sums", "known_error": "In our tests of r²SCAN on magnetic insulators, mostly with a U, the highest optical frequency at Γ, without any longitudinal shift, was typically 1% from the measured one and at worst 35% (17 crystals), and the entropy, which lacks the spins' part, up to 22% too low (4)."}, "notes": ["The force constants are from frozen waves at 8 distinct wavevectors, on a superlattice that is at least 10 Å across.", "The LO–TO splitting is from Born charges and ε∞ found by perturbation theory with PBEsol+U, on the crystal as relaxed in PBEsol+U, with a U of 3.5 eV on Fe, so the longitudinal modes and the highest frequency are less sure than the rest.", "The sums over the modes are given whether or not the crystal survives to each temperature, and leave out anharmonicity, thermal expansion and the spins' part.", "An instability between the calculated wavevectors could be missed, as could a weak one to a uniform strain.", "The Debye temperature is that of a Debye spectrum with the same mean frequency, and can lie far from the usual one, which rests on the sound waves.", "The dispersion's lines are in the reciprocal axes of the conventional cell, and run from Γ up to the wave that doubles the primitive cell. A point with * is interpolated, which is least sure for the lowest branches, and can make a real mode imaginary. At ζ = 0 the longitudinal modes have their shift for that direction. Only the lowest and the highest modes are listed, and … stands for the rest.", "Wavevectors q are in the reciprocal axes of the conventional cell.", "The remaining notes are on the crystal's structure and ground state.", "In our tests on oxides, the gap in r²SCAN with a U missed measured ones by 0.5 eV on average, and was about as often too wide as too narrow.", "r²SCAN+U can choose the wrong magnetic order, or give one to a crystal that really has none."], "values": {"has_imaginary_modes": false, "highest_frequency_cm-1": 747, "optical_frequencies_at_gamma_cm-1": [74, 81, 94, 98, 101, 103, 123, 123, 125, 140, 145, 148, 155, 155, 158, 169, 175, 175, 180, 181, 181, 184, 188, 189, 190, 193, 193, 196, 199, 207, 213, 220, 220, 228, 229, 233, 237, 244, 245, 245, 248, 251, 254, 255, 256, 273, 276, 276, 284, 288, 295, 295, 296, 298, 309, 309, 310, 311, 313, 319, 319, 332, 336, 338, 348, 353, 354, 362, 376, 381, 384, 388, 393, 397, 399, 402, 408, 417, 441, 452, 461, 461, 463, 473, 478, 484, 489, 554, 555, 587, 590, 590, 591, 591, 609, 626, 656, 670, 683, 699, 712, 713, 721, 722, 746], "frequencies_at_zone_boundary_cm-1": {"q = (0, 1/2, 0)": [45, 45, 46, 46, 78, 78, 98, 98, 117, 117, 120, 120, 137, 137, 147, 147, 164, 164, 174, 174, 177, 177, 179, 179, 188, 188, 193, 193, 200, 200, 203, 203, 205, 205, 216, 216, 224, 224, 236, 236, 245, 245, 250, 250, 254, 254, 259, 259, 273, 273, 287, 287, 287, 287, 296, 296, 297, 297, 311, 311, 319, 319, 322, 322, 341, 341, 345, 345, 362, 362, 371, 371, 389, 389, 393, 393, 400, 400, 413, 413, 446, 446, 461, 461, 467, 467, 481, 481, 486, 486, 555, 555, 588, 588, 590, 590, 599, 599, 641, 641, 693, 693, 713, 713, 722, 722, 746, 746], "q = (1/2, 0, 0)": [73, 73, 86, 86, 100, 100, 109, 109, 114, 114, 128, 128, 133, 133, 143, 143, 146, 146, 162, 162, 169, 169, 178, 178, 194, 194, 198, 198, 207, 207, 208, 208, 222, 222, 224, 224, 228, 228, 247, 247, 251, 251, 263, 263, 269, 269, 278, 278, 282, 282, 289, 289, 294, 294, 306, 306, 318, 318, 322, 322, 330, 330, 333, 333, 334, 334, 345, 345, 353, 353, 366, 366, 373, 373, 391, 391, 393, 393, 420, 420, 432, 432, 458, 458, 462, 462, 480, 480, 528, 528, 528, 528, 586, 586, 601, 601, 619, 619, 661, 661, 687, 687, 706, 706, 719, 719, 727, 727], "q = (1/2, 0, 1/2)": [77, 77, 80, 80, 124, 124, 124, 124, 125, 125, 137, 137, 144, 144, 146, 146, 148, 148, 153, 153, 166, 166, 168, 168, 174, 174, 178, 178, 205, 205, 211, 211, 219, 219, 220, 220, 223, 223, 244, 244, 249, 249, 256, 256, 259, 259, 277, 277, 284, 284, 290, 290, 307, 307, 311, 311, 314, 314, 314, 314, 322, 322, 339, 339, 342, 342, 350, 350, 354, 354, 361, 361, 389, 389, 393, 393, 401, 401, 429, 429, 429, 429, 465, 465, 471, 471, 480, 480, 559, 559, 559, 559, 581, 581, 603, 603, 603, 603, 660, 660, 664, 664, 704, 704, 708, 708, 712, 712], "q = (1/2, 1/2, 1/2)": [78, 78, 78, 78, 123, 123, 123, 123, 133, 133, 133, 133, 140, 140, 140, 140, 155, 155, 155, 155, 164, 164, 164, 164, 180, 180, 180, 180, 204, 204, 204, 204, 221, 221, 221, 221, 227, 227, 227, 227, 262, 262, 262, 262, 268, 268, 268, 268, 284, 284, 284, 284, 304, 304, 304, 304, 319, 319, 319, 319, 329, 329, 329, 329, 348, 348, 348, 348, 357, 357, 357, 357, 391, 391, 391, 391, 409, 409, 409, 409, 451, 451, 451, 451, 477, 477, 477, 477, 559, 559, 559, 559, 586, 586, 586, 586, 629, 629, 629, 629, 690, 690, 690, 690, 711, 711, 711, 711], "q = (1/2, 1/2, 0)": [80, 80, 80, 80, 105, 105, 105, 105, 117, 117, 117, 117, 142, 142, 142, 142, 153, 153, 153, 153, 176, 176, 176, 176, 192, 192, 192, 192, 203, 203, 203, 203, 226, 226, 226, 226, 240, 240, 240, 240, 257, 257, 257, 257, 273, 273, 273, 273, 285, 285, 285, 285, 307, 307, 307, 307, 312, 312, 312, 312, 330, 330, 330, 330, 342, 342, 342, 342, 365, 365, 365, 365, 373, 373, 373, 373, 409, 409, 409, 409, 444, 444, 444, 444, 474, 474, 474, 474, 528, 528, 528, 528, 591, 591, 591, 591, 639, 639, 639, 639, 701, 701, 701, 701, 723, 723, 723, 723], "q = (0, 0, 1/2)": [86, 86, 87, 87, 100, 100, 102, 102, 126, 126, 127, 127, 130, 130, 136, 136, 146, 146, 169, 169, 170, 170, 180, 180, 186, 186, 194, 194, 199, 199, 205, 205, 212, 212, 226, 226, 230, 230, 237, 237, 243, 243, 251, 251, 254, 254, 265, 265, 274, 274, 283, 283, 286, 286, 290, 290, 302, 302, 316, 316, 319, 319, 333, 333, 333, 333, 341, 341, 348, 348, 363, 363, 383, 383, 394, 394, 394, 394, 413, 413, 430, 430, 457, 457, 484, 484, 496, 496, 508, 508, 509, 509, 589, 589, 611, 611, 628, 628, 664, 664, 695, 695, 708, 708, 722, 722, 730, 730], "q = (0, 1/2, 1/2)": [86, 86, 88, 88, 97, 97, 105, 105, 118, 118, 129, 129, 134, 134, 143, 143, 145, 145, 164, 164, 173, 173, 181, 181, 184, 184, 189, 189, 200, 200, 203, 203, 222, 222, 225, 225, 229, 229, 238, 238, 239, 239, 244, 244, 259, 259, 263, 263, 278, 278, 283, 283, 290, 290, 292, 292, 304, 304, 308, 308, 324, 324, 328, 328, 334, 334, 343, 343, 346, 346, 363, 363, 383, 383, 391, 391, 397, 397, 416, 416, 423, 423, 470, 470, 473, 473, 498, 498, 508, 508, 509, 509, 589, 589, 608, 608, 644, 644, 646, 646, 704, 704, 705, 705, 724, 724, 727, 727]}, "dispersion_cm-1": {"(ζ, 0, 0)": {"ζ = 0": [0, 0, 0, 74, 81, 94, 98, 101, 103, 123, 123, 132, 144, 145, 149, 155, 155, "…", 712, 716, 721, 722, 746], "ζ = 1/4*": [55, 57, 73, 83, 97, 100, 102, 108, 114, 117, 120, 125, 138, 140, 149, "…", 708, 717, 722, 724, 736], "ζ = 1/2": [73, 73, 85, 85, 100, 100, 109, 109, 114, 114, 128, 128, 133, 133, 143, 143, 146, 146, 162, 162, 169, 169, 178, 178, 194, 194, 198, 198, 207, 207, "…", 661, 661, 687, 687, 706, 706, 719, 719, 727, 727]}, "(0, ζ, 0)": {"ζ = 0": [0, 0, 0, 75, 81, 94, 98, 101, 103, 123, 123, 125, 140, 145, 148, 155, 155, "…", 713, 721, 722, 738, 746], "ζ = 1/4*": [23, 23, 40, 64, 67, 96, 100, 107, 110, 114, 122, 124, 127, 143, 149, "…", 713, 721, 722, 741, 747], "ζ = 1/2": [45, 45, 46, 46, 78, 78, 98, 98, 117, 117, 120, 120, 137, 137, 147, 147, 164, 164, 174, 174, 177, 177, 179, 179, 187, 187, 193, 193, 200, 200, "…", 641, 641, 693, 693, 713, 713, 722, 722, 747, 747]}, "(0, 0, ζ)": {"ζ = 0": [0, 0, 0, 74, 81, 94, 98, 101, 103, 123, 125, 127, 140, 145, 148, 155, 155, "…", 712, 713, 721, 722, 746], "ζ = 1/4*": [52, 58, 72, 88, 92, 94, 101, 113, 118, 124, 125, 129, 130, 144, 147, "…", 710, 716, 724, 725, 738], "ζ = 1/2": [86, 86, 87, 87, 100, 100, 102, 102, 126, 126, 127, 127, 130, 130, 136, 136, 147, 147, 169, 169, 170, 170, 180, 180, 186, 186, 194, 194, 199, 199, "…", 664, 664, 695, 695, 708, 708, 722, 722, 730, 730]}}, "density_of_states": {"bin_width_cm-1": 40, "percent_of_modes": [0, 2, 6, 9, 10, 10, 9, 10, 9, 7, 4, 5, 3, 2, 3, 3, 2, 5, 2]}, "mean_frequency_cm-1": 332, "mean_frequency_by_element_cm-1": {"Ca": 215, "Fe": 253, "Ga": 250, "O": 411}, "debye_temperature_of_the_mean_frequency_K": 636, "widest_gap_cm-1": 0, "zero_point_energy_meV_per_atom": 61.7, "vibrational_free_energy_meV_per_atom": {"50 K": 62, "100 K": 60, "200 K": 51, "298 K": 34, "600 K": -54, "1000 K": -228}, "vibrational_entropy_J_per_K_mol_atoms": {"50 K": 1.0, "100 K": 4.5, "200 K": 12.9, "298 K": 20.1, "600 K": 35.3, "1000 K": 47.6}, "isochoric_heat_capacity_J_per_K_mol_atoms": {"50 K": 2.5, "100 K": 8.2, "200 K": 16.0, "298 K": 19.8, "600 K": 23.4, "1000 K": 24.4}, "isochoric_specific_heat_at_298_K_J_per_g_K": 0.623, "mean_on_site_force_constant_N_per_m": {"Ca": 128, "Fe": 260, "Ga": 362, "O": 189}, "rms_displacement_along_one_axis_at_298_K_Å": {"Ca": 0.087, "Fe": 0.072, "Ga": 0.068, "O": 0.086}, "rms_displacement_along_one_axis_at_0_K_Å": {"Ca": 0.049, "Fe": 0.04, "Ga": 0.037, "O": 0.058}, "rms_displacement_by_axis_at_298_K_Å": {"Ca": {"a": 0.099, "b": 0.077, "c": 0.083}, "Fe": {"a": 0.061, "b": 0.091, "c": 0.06}, "Ga": {"a": 0.071, "b": 0.062, "c": 0.07}, "O": {"a": 0.091, "b": 0.085, "c": 0.082}}}, "structure": {"cell": {"a": 5.41, "b": 14.592, "c": 5.62}, "sites": [["Ca", "8d", 0.0225, 0.1087, 0.4745], ["Fe", "4a", 0, 0, 0], ["Ga", "4c", 0.0472, 0.25, 0.932], ["O", "4c", 0.3923, 0.25, 0.8697], ["O", "8d", 0.0331, 0.6427, 0.9227], ["O", "8d", 0.2338, 0.5166, 0.2667]], "relaxed_in": "r²SCAN+U (U = 2.5 eV on Fe)", "starting_structure": "a calculated one from the Materials Project"}, "ground_state": {"method": "r²SCAN+U", "program": "dft", "energy_above_hull_meV_per_atom": 0, "magnetic_order": "antiferromagnetic"}, "notes_on_the_results": {"notes": ["The optical frequencies at Γ are without the shift of the longitudinal modes, which takes none above the highest.", "The zone's boundary is listed only where a wave doubles the cell. The softest mode there has 31% of its kinetic energy on Ca, 26% on O, 21% on Fe and 21% on Ga, and moves the atoms mostly along a.", "The spectrum has no gap wider than 6 cm⁻¹.", "The forces are those of its calculated antiferromagnetic order at 0 K."]}, "run_times": {"this_property": ["r²SCAN+U single point, 137 runs (spin-polarised): from 38 s (36 atoms, 64 k-points) to 3.7 min (72 atoms, 32 k-points) on 16 vCPUs, summing to 4.7 h.", "PBEsol+U single point (36 atoms, 24 k-points, spin-polarised): 30 s on 4 vCPUs (AMD EPYC).", "PBEsol+U single point (36 atoms, 100 k-points, spin-polarised): 26 s on 16 vCPUs (AMD EPYC).", "PBEsol+U relaxation (36 atoms, 24 k-points, spin-polarised, 5 steps): 19 s on 16 vCPUs (AMD EPYC).", "PBEsol+U single point with band energies, 3 runs (36 atoms, 100 k-points, spin-polarised): from 37 s (bands at 15 k-points) to 59 s (bands at 56 k-points) on 16 vCPUs (AMD EPYC), summing to 2.4 min.", "PBEsol+U DFPT permittivity and Born charges with their ground state (36 atoms, 32 k-points, 256-point k-mesh for the field's response in a reduced basis, spin-polarised): 11 min on 32 vCPUs (AMD EPYC).", "phonopy, phonon spectrum and thermal properties from given force constants (36 atoms): 9 s on 4 vCPUs (AMD EPYC).", "phonopy, phonon density of states from given force constants (36 atoms): 4 s on 4 vCPUs (AMD EPYC).", "phonopy, phonon dispersion from given force constants (36 atoms): 2 s on 4 vCPUs (AMD EPYC).", "Together these used 82 vCPU-hours."]}}